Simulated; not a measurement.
{"formula": "CaB12C2", "space_group": "Imma", "property": "relaxed structure and formation energy", "method": {"name": "r²SCAN", "program": "dft", "known_error": "On alloys and other crystals with few anions or none in our tests, it missed measured formation enthalpies by 0.05 eV per atom and volumes by 1.5% on average. Its competing phases and elements may have used any of our builds. Put on one zero, their energies agreed within 0.13 meV per atom in nine of ten, but about one magnetic run in fifty ended in another state."}, "notes": ["A learned potential took the relaxation's first steps, and DFT finished it. No distortion of lower symmetry was looked for, except any that an order of spins or orbitals brings, so the crystal may be unstable against one.", "The hull is built from a list of measured and predicted phases of these elements, in the same method. Most of those were relaxed by a learned potential and then loosely by DFT, which in a few left the potential's cell as it was.", "A label such as B1 counts that element's sites, in the structure's order.", "The formation energy is relative to fcc Ca, α-rhombohedral B and graphite.", "Our list of phases has no other structure of this formula, so none was compared.", "The gap in r²SCAN is typically 20 to 30% too narrow, by our tests."], "values": {"formation_energy_eV_per_atom": -0.282, "energy_above_hull_meV_per_atom": 4, "cohesive_energy_eV_per_atom": 6.39, "band_gap_eV": 1.63, "gap_is_direct": false, "least_direct_gap_eV": 1.97, "density_g_per_cm3": 2.86, "volume_Å3_per_atom": 7.51, "magnetic_order": "none", "dimensions_of_bonding": 3, "is_polar": false, "nearest_neighbours_Å": {"B–C": 1.64, "B–B": 1.67, "Ca–C": 2.39}, "neighbours": {"Ca": "2 C at 2.39 Å (44° apart)", "B1": "1 C at 1.64 Å and 5 B (3 at 1.78 and 2 at 1.80 Å)", "B2": "6 B (1 at 1.67, 3 at 1.78 and 2 at 1.79 Å)", "B3": "6 B at 1.75 to 1.82 Å", "B4": "1 C at 1.68 Å and 5 B at 1.76 to 1.90 Å", "C": "3 B (1 at 1.64 and 2 at 1.68 Å), 1 C at 1.78 Å and 1 Ca at 2.39 Å"}, "shortest_distances_of_other_pairs_Å": {"Ca–B": 2.64, "Ca–Ca": 3.3}, "lowest_mixture_of_other_formulas": [{"formula": "B4C", "space_group": "Cm", "share_of_atoms": 0.5, "formation_energy_eV_per_atom": -0.127, "structure_is_from": "the Materials Project"}, {"formula": "CaB6", "space_group": "Pm-3m", "share_of_atoms": 0.467, "formation_energy_eV_per_atom": -0.477, "structure_is_from": "the Materials Project"}, {"formula": "C", "share_of_atoms": 0.033}], "energy_above_that_mixture_meV_per_atom": 4}, "structure": {"cell": {"a": 5.6, "b": 10.02, "c": 8.032}, "sites": [["Ca", "4e", 0, 0.25, 0.1419], ["B", "8h", 0, 0.0956, 0.6779], ["B", "8h", 0, 0.1666, 0.4744], ["B", "16j", 0.1625, 0.0582, 0.3405], ["B", "16j", 0.2392, 0.0849, 0.9474], ["C", "8h", 0, 0.1614, 0.8655]], "relaxed_in": "r²SCAN", "before_relaxation": {"source": "a guess, made by putting other elements into another crystal's structure, and relaxing or resizing it with learned potentials", "space_group": "Imma", "cell": {"a": 5.596, "b": 10.039, "c": 8.008}, "sites": [["Ca", "4e", 0, 0.25, 0.141], ["B", "8h", 0, 0.0961, 0.6767], ["B", "8h", 0, 0.1664, 0.4714], ["B", "16j", 0.1633, 0.0573, 0.3403], ["B", "16j", 0.2395, 0.0853, 0.9478], ["C", "8h", 0, 0.1615, 0.865]]}}, "notes_on_the_results": {"notes": ["The relaxed crystal is itself among the listed phases, one built by analogy with a form of MgB₁₂C₂.", "No moments survive from a start with parallel spins.", "The band gap is indirect, from a point near k = (0.1, 1, 0.04) to the zone-boundary point k = (0.5, 0, 0.5). The least direct gap lies at the zone-boundary point k = (0.5, 0, 0.5). Here k is in the reciprocal axes of the conventional cell."]}, "run_times": {"relaxation_and_ground_state": ["The learned potential PET-MAD, first guess at the structure, which DFT may not use (30 atoms): 16 s on 4 vCPUs (AMD EPYC).", "r²SCAN single point (30 atoms, 45 k-points, spin-polarised): 14 s on 4 vCPUs (AMD EPYC).", "r²SCAN single point (30 atoms, 192 k-points): 5 s on 16 vCPUs (AMD EPYC).", "r²SCAN relaxation (30 atoms, 45 k-points, 6 steps): 13 s on 16 vCPUs (AMD EPYC).", "r²SCAN single point with band energies, 2 runs (30 atoms, 45 k-points): 6 s (bands at 24 k-points) and 8 s (bands at 54 k-points) on 16 vCPUs (AMD EPYC).", "r²SCAN single point with band energies (30 atoms, 45 k-points, bands at 11 k-points): 10 s on 4 vCPUs (AMD EPYC).", "Together these used 11 vCPU-minutes."]}}